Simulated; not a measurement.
{"formula": "PdSn4S3", "space_group": "Pm", "property": "electric field gradients and quadrupole couplings", "method": {"name": "r²SCAN+rVV10", "program": "dft", "known_error": "In our tests on 74 crystals, 83 quadrupole couplings of various elements lay typically 10% from the measured ones, and within 25% four times in five, though small ones can be far off."}, "notes": ["The gradients are for atoms at rest. Vzz is the tensor's principal value of largest size. A coupling is the size of eQVzz/h, for the isotope's tabulated quadrupole moment Q (Stone, IAEA, INDC(NDS)-0833, 2021). A site's number counts its element's sites in the structure's order.", "Spin–orbit coupling is left out, which can move the gradients at and beside Sn. In our tests it moved some heavy elements' by next to nothing, and Bi's in Bi₂Se₃ by over half."], "caution": "Some of these results are doubtful; see the notes after them.", "values": {"sites": {"Pd": {"Vzz_1e21_V_per_m2": null}, "Sn1": {"Vzz_1e21_V_per_m2": -22.5, "asymmetry": 0.06}, "Sn2": {"Vzz_1e21_V_per_m2": -21.9, "asymmetry": 0.06}, "Sn3": {"Vzz_1e21_V_per_m2": -10.9, "asymmetry": 0.36}, "Sn4": {"Vzz_1e21_V_per_m2": 15.1, "asymmetry": 0.23}, "S1": {"Vzz_1e21_V_per_m2": 3.4, "asymmetry": 0.41, "Vzz_axis": "at 21° to its shortest bond (to Sn)", "isotope": "33S", "quadrupole_coupling_size_MHz": 5.71, "highest_NQR_line_MHz": 2.93}, "S2": {"Vzz_1e21_V_per_m2": -2.85, "asymmetry": 0.01, "Vzz_axis": "at 81° to its shortest bond (to Sn)", "isotope": "33S", "quadrupole_coupling_size_MHz": 4.79, "highest_NQR_line_MHz": 2.39}, "S3": {"Vzz_1e21_V_per_m2": 1.18, "asymmetry": 0.64, "Vzz_axis": "at 57° to its shortest bond (to Sn)", "isotope": "33S", "quadrupole_coupling_size_MHz": 1.99, "highest_NQR_line_MHz": 1.06}}}, "structure": {"cell": {"a": 4.097, "b": 3.881, "c": 11.71, "beta": 101.04}, "sites": [["Pd", "1a", 0, 0, 0], ["Sn", "1a", 0.146, 0, 0.2334], ["Sn", "1a", 0.8175, 0, 0.765], ["Sn", "1b", 0.1858, 0.5, 0.4969], ["Sn", "1b", 0.5079, 0.5, 0.0213], ["S", "1a", 0.7698, 0, 0.5434], ["S", "1b", 0.3684, 0.5, 0.7275], ["S", "1b", 0.6097, 0.5, 0.2469]], "relaxed_in": "r²SCAN+rVV10", "starting_structure": "a calculated one from the Open Quantum Materials Database"}, "ground_state": {"method": "r²SCAN+rVV10", "program": "dft", "energy_above_hull_meV_per_atom": 87, "magnetic_order": "none"}, "notes_on_the_results": {"notes": ["In 10²¹ V/m², Vzz comes out as −6.96 (asymmetry 0.03) at Pd. That isn't given as a value, since it's what is left of large parts that cancel, on which our codes have disagreed.", "At S3, a coarser mesh of k-points changes the gradient by 5%.", "By Löwdin's projections, S1's p orbital along the axis of Vzz holds 1.45 electrons, and the two across it 1.57 each on average; S2's p orbital along the axis of Vzz holds 1.59 electrons, and the two across it 1.51 each on average; S3's p orbital along the axis of Vzz holds 1.50 electrons, and the two across it 1.53 each on average. These counts move charge from anions to cations, so they compare only between sites with like neighbours, and to about 0.03 electron. In our tests an imbalance of under 0.2 electron followed the gradient poorly.", "At Sn1, Sn2, Sn3 and Sn4, a coarser mesh of k-points may change the gradient by up to a quarter, or by 0.04 × 10²¹ V/m² where it is small."]}, "run_times": {"this_property": ["r²SCAN+rVV10 single point with electric field gradients, 2 runs (8 atoms): 24 s (1,056 k-points) and 47 s (2,244 k-points) on 16 vCPUs (AMD EPYC).", "r²SCAN+rVV10 single point (8 atoms, 480 k-points): 20 s on 16 vCPUs (AMD EPYC).", "Together these used 24 vCPU-minutes."]}}